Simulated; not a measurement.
{"formula": "YMoFe", "space_group": "R-3m", "property": "electric field gradients and quadrupole couplings", "method": {"name": "r²SCAN", "program": "dft", "known_error": "In our tests on 74 crystals, none a known magnet or with a U, 83 quadrupole couplings lay typically 10% from the measured ones, but small ones can be far off, and in four salts with nearly degenerate d orbitals Fe's Mössbauer splittings were mostly 1.6 to 3 times too large."}, "notes": ["The gradients are for atoms at rest. Vzz is the tensor's principal value of largest size. A coupling is the size of eQVzz/h, for the isotope's tabulated quadrupole moment Q (Stone, IAEA, INDC(NDS)-0833, 2021). A site's number counts its element's sites in the structure's order.", "The gradients are those of the magnetic state, whose order, uneven filling of the orbitals or slight distortion can give a site a gradient or an asymmetry that the structure's symmetry forbids. Where it makes a site's atoms differ, the largest is given. An NQR line leaves out the hyperfine field of that order, which would split it.", "The remaining notes are on the crystal's structure and ground state.", "r²SCAN puts the magnetic metals Cr, Fe and Co too low in energy beside many of their compounds, so one that has been made can seem unstable, most of all where that element is among its competing phases.", "r²SCAN can give a metal moments that are too large, or that the real one lacks, and can choose the wrong order."], "values": {"sites": {"Y1": {"Vzz_1e21_V_per_m2": -3.15, "asymmetry": 0.0}, "Y2": {"Vzz_1e21_V_per_m2": -4.04, "asymmetry": 0.0}, "Y3": {"Vzz_1e21_V_per_m2": 1.59, "asymmetry": 0.0}, "Mo": {"Vzz_1e21_V_per_m2": -5.25, "asymmetry": 0.64, "Vzz_axis": "along c", "isotope": "95Mo", "quadrupole_coupling_size_MHz": 2.79, "highest_NQR_line_MHz": 0.784}, "Fe1": {"Vzz_1e21_V_per_m2": -4.02, "asymmetry": 0.0}, "Fe2": {"Vzz_1e21_V_per_m2": -4.84, "asymmetry": 0.0}, "Fe3": {"Vzz_1e21_V_per_m2": -5.87, "asymmetry": 0.07}}}, "structure": {"cell": {"a": 5.314, "c": 40.526}, "sites": [["Y", "6c", 0, 0, 0.2327], ["Y", "6c", 0, 0, 0.3191], ["Y", "6c", 0, 0, 0.4609], ["Mo", "18h", 0.1653, 0.8347, 0.6094], ["Fe", "3a", 0, 0, 0], ["Fe", "6c", 0, 0, 0.1165], ["Fe", "9d", 0.5, 0, 0.5]], "relaxed_in": "r²SCAN", "starting_structure": "a calculated one from the Alexandria database"}, "ground_state": {"method": "r²SCAN", "program": "dft", "energy_above_hull_meV_per_atom": 111, "magnetic_order": "ferrimagnetic"}, "notes_on_the_results": {"notes": ["By Löwdin's projections, Mo's d orbitals hold 5.46 electrons, and dxy + dx²−y² − (dxz + dyz)/2 − dz² is −0.02, with z along the axis of Vzz. These counts move charge from anions to cations, so they compare only between sites with like neighbours, and to about 0.03 electron. A positive imbalance makes Vzz more positive, but uneven p orbitals, which aren't counted, often outweigh it.", "At Y1, Y2, Y3, Fe1, Fe2 and Fe3, a coarser mesh of k-points may change the gradient by up to a quarter, or by 0.04 × 10²¹ V/m² where it is small."]}, "run_times": {"this_property": ["r²SCAN single point with electric field gradients, 2 runs (18 atoms, spin-polarised): 43 s (338 k-points) and 62 s (722 k-points) on 16 vCPUs (AMD EPYC).", "r²SCAN single point (18 atoms, 338 k-points, spin-polarised): 99 s on 16 vCPUs (Intel Xeon).", "Together these used 54 vCPU-minutes."]}}